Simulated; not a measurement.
{"property": "formation energy and charge levels of a defect in a 2D semiconductor or insulator", "host": "monolayer WSe₂ (2H)", "formula": "WSe2", "defect": "the atoms of SH on a site of Se", "symbol": "SH_Se", "series": ["Groups on a site of Se, in monolayer WSe₂, with what is put in changing", "Monolayers with SH on the site of an anion, with the host changing"], "method": "Plane-wave PAW DFT in our DFT code, on a free-standing monolayer that repeats only in its plane, with no symmetry and no vibrations. r²SCAN+rVV10 made 85 rough relaxations in a cell of 48 sites at one k-point, from different sites, remade bonds, random moves and net spins, and from the lowest neutral shapes among 120 relaxations in the learned potential PET-MAD and in another. r²SCAN+rVV10 relaxed the lowest few at each charge in the main cell of 108 sites at Γ, and HSE06, which has no dispersion here, relaxed the lowest few of those, and each charge's shape at the next. r²SCAN+rVV10 also tried HSE06's lowest. rev-vdW-DF2 relaxed only r²SCAN+rVV10's lowest, or failing that HSE06's. Each of these three functionals has its own lattice, which is held. Forces were brought under 0.025 eV/Å. The charges from −2 to +2 were tried. The screened hybrid is a single point on HSE06's structure. It is r²SCAN with a share of exact exchange that follows the sheet's calculated screening, from 6% at short range to 100% at long range. Spin–orbit coupling is only in the values that name it, which are single points with any moment along the normal. Each listed charge's lowest state in the main cell was tested by our DFT code's search for lower electronic states. A charged cell is corrected to a lone defect by our own form of the dielectric-slab correction (after Komsa and others, Phys. Rev. X 4, 031044), with r²SCAN+rVV10's static polarisabilities and the far atoms' potentials.", "lab_check_and_known_error": "This kind missed its lab check for levels, sites and ionisation energies, and passed it for the type of doping. The levels were measured by tunnelling in Mo and W dichalcogenides on substrates, while these sheets are free, and are themselves uncertain by 0.1 to 0.35 eV. With spin–orbit shifts added, HSE06's one-electron levels missed 21 measured depths by 0.30 eV on average (14% of the gap, against a mark of 10%), mostly by being shallower, and ordered 87% of clearly different pairs rightly. Its charge transition levels missed 12 by 0.29 eV (15%), the screened hybrid's by 0.27 (14%), and both ordered only 55% rightly. HSE06 had the measured type of doping in 24 of 26 cases, and the site, shape or spin in 10 of 14, some of them measured on thicker crystals, and two hosts' ionisation energies missed by 3% on average. Before doubtful measurements were set aside those were 25 of 29, 10 of 15 and, for three hosts, 6%. No formation energy was checked against a measurement. In r²SCAN+rVV10, and mostly in Mo and W dichalcogenides, a cell about twice as large moved formation energies and levels by 0.02 eV on average (under 1% of the mean energy or gap), though a shallow carrier's can move by 0.2. In that functional VASP repeated 49 formation energies to 0.02 eV on average (0.7% of their mean size), and 99 levels to under 0.01 eV (0.3% of the gap). In 59 cases from across this kind, a search with three times the starts found an HSE06 state that was over 0.1 eV lower (4% of a typical gap) at 10 of 195 charges, by up to 0.85 eV, though at none in a Mo or W dichalcogenide.", "definitions": "A defect counts as named while its guests stay near their sites and no other atom leaves its own by most of a bond. Other defects of the same atoms, such as swaps, weren't searched in full. Charge transition levels are thermodynamic, between the lowest shapes and spins found at each charge, and include the weakly screened energy of charging a sheet in vacuum. Of the band gaps, only the screened hybrid's and G₀W₀'s have that energy too, so a level just beyond another method's edge (a negative depth) can be inside a free sheet's gap. The screened hybrid's depths can be a few tenths of an eV too large, as its gap is mostly wider than G₀W₀'s and lacks spin–orbit coupling. A substrate or a dielectric would narrow the gap, and make donors and acceptors shallower. A carrier spreads over the cell if its mean weight on the outer half of the atoms is over 60% of that on all. A charge that is only such a carrier isn't counted, and a method that doesn't hold a charge has no value for its levels. A defect that is positive at mid-gap acts as a donor, and one that is negative as an acceptor, while a neutral one may still be a deep trap. There two charges are given where a level lies within 0.1 eV, and a neutral defect's spread carrier counts as given up. The screening length is 2π times the in-plane polarisability. One-electron levels are Kohn–Sham eigenvalues above that method's valence band, aligned by the far atoms with no charge correction. They're among the ten bands on either side of the last filled one, less those that spread over the cell. Without spin or spin–orbit coupling each holds two electrons. HSE06's solid reservoirs have r²SCAN+rVV10's cells, which are scaled to its own minimum unless they hold layers, chains or molecules. In a limit that is rich in one of the host's elements, the monolayer sets the other's, and no further compound is considered. A method in which the monolayer is unstable against its elements has no such limits. Heights count from the bent sheet, and nearest atoms are in Å from the defect's middle, with z along the normal. Moments are Hirshfeld's. A small v is a vacancy.", "notes": ["SH_Se(-1) has another spin within 0.05 eV in HSE06, so its spin is undecided.", "At the charge +2, r²SCAN+rVV10 didn't hold a further hole at the defect.", "At the charge -2, r²SCAN+rVV10 didn't hold a further electron at the defect.", "In the screened hybrid the charge -1 is stable over less than 0.15 eV, which is within the method's error."], "host_values": {"lattice_constants_Å": {"HSE06": [3.287], "r²SCAN+rVV10": [3.299], "rev-vdW-DF2": [3.304]}, "bonds_in_HSE06_Å": {"W–Se": [2.52]}, "band_gap_eV": {"HSE06": 2.08, "screened hybrid": 2.58, "r²SCAN+rVV10": 1.7, "rev-vdW-DF2": 1.6, "r²SCAN+rVV10 with spin–orbit coupling": 1.41, "G₀W₀ from r²SCAN, on HSE06's structure": 2.35}, "valence_band_from_the_vacuum_eV": {"HSE06": -5.47, "screened hybrid": -5.77, "r²SCAN+rVV10": -5.34, "rev-vdW-DF2": -5.31, "r²SCAN+rVV10 with spin–orbit coupling": -5.09}, "static_screening_length_in_r²SCAN+rVV10_Å": 44.1, "formation_energy_eV_per_formula_unit": {"HSE06": -1.94, "r²SCAN+rVV10": -1.62, "rev-vdW-DF2": -1.48}}, "formation_energy_when_neutral_eV": {"from α-S, H₂ gas and solid Se (P3_121)": {"HSE06": 1.1, "r²SCAN+rVV10": 0.97, "rev-vdW-DF2": 0.91}, "on the two limits": "They are lower bounds, since a guest's own compounds with the host's elements may form first, which can raise them by several eV.", "W-rich, with S from α-S and H from H₂ gas": {"HSE06": 0.12, "r²SCAN+rVV10": 0.16, "rev-vdW-DF2": 0.17}, "Se-rich, with S from α-S and H from H₂ gas": {"HSE06": 1.1, "r²SCAN+rVV10": 0.97, "rev-vdW-DF2": 0.91}}, "charge_with_the_Fermi_level_at_mid_gap": {"HSE06": "+1", "screened hybrid": "+1", "r²SCAN+rVV10": "+1", "rev-vdW-DF2": "+1"}, "charges_stable_within_the_gap": {"HSE06": [1, 0], "screened hybrid": [1, 0, -1]}, "charge_transition_levels": [{"transition": "(+1/0)", "from_the_vacuum_eV": {"HSE06": -4.22, "screened hybrid": -4.24, "r²SCAN+rVV10": -4.26, "rev-vdW-DF2": -4.3, "r²SCAN+rVV10 with spin–orbit coupling": -4.27}, "above_the_valence_band_eV": {"HSE06": 1.25, "screened hybrid": 1.52, "r²SCAN+rVV10": 1.08, "rev-vdW-DF2": 1.01, "r²SCAN+rVV10 with spin–orbit coupling": 0.82}, "below_the_conduction_band_eV": {"HSE06": 0.82, "screened hybrid": 1.05, "r²SCAN+rVV10": 0.62, "rev-vdW-DF2": 0.59, "r²SCAN+rVV10 with spin–orbit coupling": 0.6}}, {"transition": "(0/-1)", "from_the_vacuum_eV": {"HSE06": -3.26, "screened hybrid": -3.31, "r²SCAN+rVV10": -3.39, "rev-vdW-DF2": -3.59, "r²SCAN+rVV10 with spin–orbit coupling": -3.41}, "above_the_valence_band_eV": {"HSE06": 2.22, "screened hybrid": 2.46, "r²SCAN+rVV10": 1.95, "rev-vdW-DF2": 1.73, "r²SCAN+rVV10 with spin–orbit coupling": 1.68}, "below_the_conduction_band_eV": {"HSE06": -0.14, "screened hybrid": 0.12, "r²SCAN+rVV10": -0.25, "rev-vdW-DF2": -0.13, "r²SCAN+rVV10 with spin–orbit coupling": -0.27}}], "agreement_of_the_methods": "HSE06, r²SCAN+rVV10 and rev-vdW-DF2 agree on the sign of the formation energy from the elements, and span 0.19 eV, or 17% of the largest. HSE06, screened hybrid, r²SCAN+rVV10 and rev-vdW-DF2 agree on its charge at mid-gap. From the vacuum, the 4 functionals' (+1/0) levels span 0.08 eV, or 4% of HSE06's gap. From the vacuum, the 4 functionals' (0/-1) levels span 0.33 eV, or 16% of HSE06's gap.", "states": [{"charge": 1, "method": "HSE06", "net_spin_μB": 0, "structure": "One S lies 0.16 Å inwards from a site of Se, with 3 W at 2.40 and 2.43 (×2) Å. One H lies in the sheet's middle plane, in a hollow, with 3 W at 1.91 Å.", "Bader_charges_e": ["S -0.75", "H -0.38"], "one_electron_levels_in_the_gap_eV": {"HSE06": [], "r²SCAN+rVV10 with spin–orbit coupling": ["1.25 (×2): empty", "1.30 (×2): empty"]}, "charge_correction_eV": 0.74, "nearest_atoms": ["S -0.84 0.49 1.48", "H 0.84 -0.49 -0.06", "W 2.49 -1.44 -0.02", "W 0.81 1.42 -0.03", "W -0.83 -1.41 -0.03", "W -2.45 1.41 -0.04", "Se 2.51 0.49 -1.70", "Se 0.83 -2.41 -1.70", "Se 2.48 0.48 1.65", "Se 0.82 -2.39 1.65", "Se -0.84 0.48 -1.74", "Se -2.45 3.30 1.64", "Se -4.08 0.47 1.64", "Se -2.45 -2.36 1.65", "Se 0.82 3.30 1.65", "W 4.13 1.43 -0.01", "W 0.83 -4.29 -0.01"]}, {"charge": 0, "method": "HSE06", "net_spin_μB": 1, "structure": "One S lies 0.14 Å inwards and 0.11 Å sideways from a site of Se, with 3 W at 2.39 and 2.42 (×2) Å. One H lies in the sheet's middle plane, bridging two atoms, with 3 W at 1.84 (×2) and 2.26 Å.", "largest_moments_μB": ["W 0.67", "W 0.06", "W 0.06"], "Bader_charges_e": ["S -0.75", "H -0.32"], "one_electron_levels_in_the_gap_eV": {"HSE06": ["0.89: up, filled, 61% on W, 31% on Se, 8% on H"], "r²SCAN+rVV10 with spin–orbit coupling": ["0.83: filled"]}, "nearest_atoms": ["S -0.81 0.47 1.50", "H 0.81 -0.47 -0.06", "W -0.78 -1.40 -0.03", "W 0.83 1.38 -0.03", "W 2.76 -1.60 -0.02", "W -2.40 1.38 -0.04", "Se 0.95 -2.41 -1.66", "Se 2.56 0.39 -1.66", "Se -0.80 0.46 -1.76", "Se 0.93 -2.39 1.62", "Se 2.53 0.39 1.62", "Se -2.38 3.26 1.64", "Se -4.01 0.43 1.64", "Se 0.90 3.24 1.66", "Se -2.35 -2.40 1.66", "W 0.94 -4.33 -0.01", "W 4.22 1.35 -0.01"], "next_states_found": [{"higher_by_eV": {"HSE06": 0.04}, "net_spin_μB": 1, "structure": "One S lies 0.20 Å inwards from a site of Se, with 3 W at 2.40 and 2.45 (×2) Å. One H lies in the sheet's middle plane, bridging two atoms, with 3 W at 1.83, 1.85 and 2.26 Å."}]}, {"charge": -1, "method": "HSE06", "net_spin_μB": 0, "structure": "One S lies 0.13 Å inwards and 0.14 Å sideways from a site of Se, with 3 W at 2.39 and 2.41 (×2) Å. One H lies in the sheet's middle plane, bridging two atoms, with 2 W at 1.83 Å. Of the host's atoms, these have drawn together: W–W from 3.29 to 2.93 Å (×2).", "Bader_charges_e": ["S -0.75", "H -0.30"], "one_electron_levels_in_the_gap_eV": {"HSE06": ["1.32: filled, 61% on W, 34% on Se"], "r²SCAN+rVV10 with spin–orbit coupling": ["0.99 (×2): filled"]}, "charge_correction_eV": 0.78, "nearest_atoms": ["S -0.80 0.46 1.50", "H 0.80 -0.46 -0.06", "W -0.76 -1.40 -0.03", "W 0.83 1.36 -0.03", "W -2.38 1.37 -0.04", "W 2.91 -1.68 -0.01", "Se 1.00 -2.39 -1.63", "Se 2.57 0.33 -1.63", "Se -0.79 0.46 -1.77", "Se 0.98 -2.37 1.59", "Se 2.54 0.33 1.59", "Se -2.35 3.25 1.64", "Se -3.99 0.41 1.64", "Se 0.93 3.22 1.66", "Se -2.32 -2.41 1.66", "W 0.97 -4.32 -0.01", "W 4.23 1.32 -0.01"], "next_states_found": [{"higher_by_eV": {"HSE06": 0.0}, "net_spin_μB": 0, "structure": "One S lies 0.18 Å inwards and 0.06 Å sideways from a site of Se, with 3 W at 2.39 Å. One H lies in the sheet's middle plane, with 3 W at 1.65 and 2.30 (×2) Å."}, {"higher_by_eV": {"HSE06": 0.01}, "net_spin_μB": 2, "structure": "One S lies 0.16 Å inwards and 0.07 Å sideways from a site of Se, with 3 W at 2.39 and 2.45 (×2) Å. One H lies in the sheet's middle plane, bridging two atoms, with 2 W at 1.88 Å."}]}], "lowest_neutral_shapes_of_the_search": [{"method": "r²SCAN+rVV10, roughly, in the small cell", "above_the_lowest_eV": 0.0, "net_spin_μB": 1, "structure": "One S lies 0.13 Å inwards and 0.11 Å sideways from a site of Se, with 3 W at 2.40 and 2.43 (×2) Å. One H lies in the sheet's middle plane, bridging two atoms, with 3 W at 1.85 (×2) and 2.21 Å."}, {"method": "r²SCAN+rVV10, roughly, in the small cell", "above_the_lowest_eV": 0.11, "net_spin_μB": 1, "structure": "One S lies 0.18 Å inwards from a site of Se, with 3 W at 2.41 and 2.46 (×2) Å. One H lies in the sheet's middle plane, bridging two atoms, with 3 W at 1.84, 1.87 and 2.25 Å."}, {"method": "r²SCAN+rVV10, roughly, in the small cell", "above_the_lowest_eV": 0.49, "net_spin_μB": 1, "structure": "One S lies 0.11 Å sideways from a site of Se, with 1 H at 1.43 Å and 3 W at 2.42 (×2) and 2.63 Å. One H lies 1.00 Å outwards and 1.07 Å sideways from a site of Se, with 1 S at 1.43 Å."}, {"method": "r²SCAN+rVV10, roughly, in the small cell", "above_the_lowest_eV": 0.53, "net_spin_μB": 1, "structure": "One S lies 0.17 Å inwards from a site of Se, with 3 W at 2.40 Å. One H lies 1.13 Å beyond the sheet's outer plane of atoms, leaning from its nearest atom, with 1 Se at 1.56 Å."}], "run_times": ["r²SCAN+rVV10 single point in our DFT code (48 atoms): 18 s on 4 vCPUs (AMD EPYC).", "r²SCAN+rVV10 rough relaxations of the search, up to eight in turn, in our DFT code, 18 runs (49 atoms): 68 to 5,947 s each on 4 vCPUs (AMD EPYC, Intel Xeon).", "relaxations with a learned potential, and not DFT (49 atoms): 5 s on one shared H100.", "relaxations with the learned potential PET-MAD, and not DFT (49 atoms): 101 s on 16 vCPUs (AMD EPYC).", "r²SCAN+rVV10 single point in our DFT code, 5 runs (108 to 109 atoms): 47 to 137 s each on 16 vCPUs (AMD EPYC).", "r²SCAN+rVV10 relaxation in our DFT code, 15 runs (109 atoms): 123 to 779 s each on 16 vCPUs (AMD EPYC, Intel Xeon).", "HSE06 single point in our DFT code (108 atoms): 17 s on one H200.", "HSE06 relaxation in our DFT code, 10 runs (109 atoms): 13 to 38 s each on one H200.", "HSE06 search for a lower electronic state in our DFT code, 3 runs (109 atoms): 54 to 86 s each on one H200.", "r²SCAN+rVV10 search for a lower electronic state in our DFT code, 5 runs (109 atoms): 435 to 1,204 s each on 16 vCPUs (AMD EPYC, Intel Xeon).", "screened hybrid single point in our DFT code (108 atoms): 36 s on one H200.", "screened hybrid single point with a search for a lower electronic state in our DFT code, 3 runs (109 atoms): 49 to 128 s each on one H200.", "rev-vdW-DF2 single point in our DFT code (108 atoms): 42 s on 16 vCPUs (AMD EPYC).", "rev-vdW-DF2 relaxation with a search for a lower electronic state in our DFT code, 3 runs (109 atoms): 110 to 451 s each on 16 vCPUs (AMD EPYC).", "r²SCAN+rVV10 spin–orbit single point in our DFT code (108 atoms): 15 s on one H200.", "r²SCAN+rVV10 spin–orbit single point with a search for a lower electronic state in our DFT code, 3 runs (109 atoms): 23 to 51 s each on one H200.", "HSE06 search for a lower electronic state in our DFT code, 2 runs (109 atoms): 1,188 to 4,717 s each on 32 vCPUs (AMD EPYC, Intel Xeon)."]}